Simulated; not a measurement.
{"formula": "Pd(NO3)2", "space_group": "P2_1/c", "property": "infrared spectrum", "method": {"name": "r²SCAN+rVV10, from the harmonic vibrations at Γ and the Born charges, with the response to a field in r²SCAN", "program": "dft", "known_error": "In our tests of r²SCAN on 200 measured infrared and Raman lines of 41 crystals, half of the frequencies were within 1.6% and nine in ten within 7%, soft ones worst, but no intensity was compared with a measurement."}, "notes": ["By symmetry, the optical modes are 12Ag + 12Bg, seen in Raman spectra alone; and 14Au + 13Bu, seen in infrared spectra alone.", "The lines are at their harmonic, transverse frequencies. Stability away from Γ wasn't calculated. Intensities are areas, averaged over directions and for a mole of the formula as it's written. A relative one has the largest as 100, and is null where symmetry forbids the line. Brackets give the direction of the field that is absorbed. Only the main shares of the kinetic energy are given. A line with no motion named may still stretch bonds.", "The remaining notes are on the crystal's structure and ground state.", "In our tests on compounds of Rh, Ir, Pd, Pt or Au with oxygen or a halogen, the gap in r²SCAN+rVV10 was typically 30 to 50% narrower than HSE06's, which may itself be too wide."], "structure": {"cell": {"a": 4.61, "b": 5.93, "c": 8.138, "beta": 108.53}, "sites": [["Pd", "2a", 0, 0, 0], ["N", "4e", 0.2939, 0.1848, 0.328], ["O", "4e", 0.031, 0.1935, 0.2099], ["O", "4e", 0.3315, 0.1919, 0.9614], ["O", "4e", 0.5015, 0.0684, 0.3171]], "relaxed_in": "r²SCAN+rVV10", "starting_structure": "a calculated one from the Materials Project"}, "values": {"infrared_active_lines": 27, "strongest_line_cm-1": 1190, "its_intensity_km_per_mol": 2820, "total_intensity_km_per_mol": 5882, "highest_polar_longitudinal_frequency_cm-1": 1573, "lines": [{"frequency_cm-1": 75, "symmetry": "Au (∥ b)", "relative_intensity": 0, "raman_active": false, "kinetic_energy": "Pd 62%, O 37%"}, {"frequency_cm-1": 116, "symmetry": "Au (∥ b)", "relative_intensity": 0, "raman_active": false, "kinetic_energy": "O 71%, Pd 21%"}, {"frequency_cm-1": 119, "symmetry": "Bu (⊥ b)", "relative_intensity": 0, "raman_active": false, "kinetic_energy": "O 50%, Pd 44%"}, {"frequency_cm-1": 122, "symmetry": "Ag", "relative_intensity": null, "raman_active": true, "kinetic_energy": "O 79%, N 21%", "motion": "shifts NO₃ groups"}, {"frequency_cm-1": 125, "symmetry": "Bg", "relative_intensity": null, "raman_active": true, "kinetic_energy": "O 83%, N 17%", "motion": "shifts NO₃ groups"}, {"frequency_cm-1": 129, "symmetry": "Ag", "relative_intensity": null, "raman_active": true, "kinetic_energy": "O 87%", "motion": "shifts NO₃ groups"}, {"frequency_cm-1": 141, "symmetry": "Bu (⊥ b)", "relative_intensity": 0, "raman_active": false, "kinetic_energy": "O 52%, Pd 41%"}, {"frequency_cm-1": 161, "symmetry": "Ag", "relative_intensity": null, "raman_active": true, "kinetic_energy": "O 94%", "motion": "turns NO₃ groups"}, {"frequency_cm-1": 165, "symmetry": "Au (∥ b)", "relative_intensity": 0, "raman_active": false, "kinetic_energy": "O 57%, Pd 32%"}, {"frequency_cm-1": 171, "symmetry": "Bg", "relative_intensity": null, "raman_active": true, "kinetic_energy": "O 85%, N 15%", "motion": "shifts NO₃ groups"}, {"frequency_cm-1": 187, "symmetry": "Bg", "relative_intensity": null, "raman_active": true, "kinetic_energy": "O 97%", "motion": "turns NO₃ groups"}, {"frequency_cm-1": 215, "symmetry": "Au (∥ b)", "relative_intensity": 0, "raman_active": false, "kinetic_energy": "O 56%, Pd 33%"}, {"frequency_cm-1": 220, "symmetry": "Bu (⊥ b)", "relative_intensity": 0, "raman_active": false, "kinetic_energy": "O 60%, Pd 32%"}, {"frequency_cm-1": 226, "symmetry": "Bg", "relative_intensity": null, "raman_active": true, "kinetic_energy": "O 91%", "motion": "turns NO₃ groups"}, {"frequency_cm-1": 236, "symmetry": "Bu (⊥ b)", "relative_intensity": 1, "raman_active": false, "kinetic_energy": "O 89%", "motion": "turns NO₃ groups"}, {"frequency_cm-1": 244, "symmetry": "Au (∥ b)", "relative_intensity": 0, "raman_active": false, "kinetic_energy": "O 79%"}, {"frequency_cm-1": 245, "symmetry": "Ag", "relative_intensity": null, "raman_active": true, "kinetic_energy": "O 92%", "motion": "turns NO₃ groups"}, {"frequency_cm-1": 254, "symmetry": "Ag", "relative_intensity": null, "raman_active": true, "kinetic_energy": "O 84%, N 16%", "motion": "shifts NO₃ groups"}, {"frequency_cm-1": 269, "symmetry": "Au (∥ b)", "relative_intensity": 0, "raman_active": false, "kinetic_energy": "O 73%, Pd 27%", "motion": "turns NO₃ groups"}, {"frequency_cm-1": 276, "symmetry": "Bu (⊥ b)", "relative_intensity": 0, "raman_active": false, "kinetic_energy": "O 91%", "motion": "turns NO₃ groups"}, {"frequency_cm-1": 289, "symmetry": "Bg", "relative_intensity": null, "raman_active": true, "kinetic_energy": "O 78%, N 22%", "motion": "shifts NO₃ groups"}, {"frequency_cm-1": 328, "symmetry": "Au (∥ b)", "relative_intensity": 4, "raman_active": false, "kinetic_energy": "O 48%, Pd 41%"}, {"frequency_cm-1": 339, "symmetry": "Bu (⊥ b)", "relative_intensity": 4, "raman_active": false, "kinetic_energy": "Pd 47%, O 41%"}, {"frequency_cm-1": 346, "symmetry": "Bg", "relative_intensity": null, "raman_active": true, "kinetic_energy": "O 94%", "motion": "turns NO₃ groups"}, {"frequency_cm-1": 362, "symmetry": "Ag", "relative_intensity": null, "raman_active": true, "kinetic_energy": "O 95%", "motion": "turns NO₃ groups"}, {"frequency_cm-1": 406, "symmetry": "Au (∥ b)", "relative_intensity": 0, "raman_active": false, "kinetic_energy": "O 73%, Pd 23%", "motion": "turns NO₃ groups"}, {"frequency_cm-1": 437, "symmetry": "Bu (⊥ b)", "relative_intensity": 1, "raman_active": false, "kinetic_energy": "O 67%, Pd 29%", "motion": "stretches Pd–O"}, {"frequency_cm-1": 744, "symmetry": "Bg", "relative_intensity": null, "raman_active": true, "kinetic_energy": "O 95%", "motion": "bends NO₃ groups"}, {"frequency_cm-1": 749, "symmetry": "Au (∥ b)", "relative_intensity": 1, "raman_active": false, "kinetic_energy": "N 77%, O 23%", "motion": "bends NO₃ groups"}, {"frequency_cm-1": 749, "symmetry": "Bu (⊥ b)", "relative_intensity": 0, "raman_active": false, "kinetic_energy": "N 77%, O 23%", "motion": "bends NO₃ groups"}, {"frequency_cm-1": 752, "symmetry": "Ag", "relative_intensity": null, "raman_active": true, "kinetic_energy": "O 63%, N 37%", "motion": "bends NO₃ groups"}, {"frequency_cm-1": 752, "symmetry": "Bg", "relative_intensity": null, "raman_active": true, "kinetic_energy": "N 77%, O 23%", "motion": "bends NO₃ groups"}, {"frequency_cm-1": 754, "symmetry": "Ag", "relative_intensity": null, "raman_active": true, "kinetic_energy": "O 54%, N 46%", "motion": "bends NO₃ groups"}, {"frequency_cm-1": 765, "symmetry": "Ag", "relative_intensity": null, "raman_active": true, "kinetic_energy": "O 96%", "motion": "bends NO₃ groups"}, {"frequency_cm-1": 769, "symmetry": "Au (∥ b)", "relative_intensity": 0, "raman_active": false, "kinetic_energy": "O 94%", "motion": "bends NO₃ groups"}, {"frequency_cm-1": 770, "symmetry": "Bu (⊥ b)", "relative_intensity": 0, "raman_active": false, "kinetic_energy": "O 95%", "motion": "bends NO₃ groups"}, {"frequency_cm-1": 778, "symmetry": "Bg", "relative_intensity": null, "raman_active": true, "kinetic_energy": "O 96%", "motion": "bends NO₃ groups"}, {"frequency_cm-1": 795, "symmetry": "Bu (⊥ b)", "relative_intensity": 0, "raman_active": false, "kinetic_energy": "O 95%", "motion": "bends NO₃ groups"}, {"frequency_cm-1": 797, "symmetry": "Au (∥ b)", "relative_intensity": 0, "raman_active": false, "kinetic_energy": "O 95%", "motion": "bends NO₃ groups"}, {"frequency_cm-1": 1031, "symmetry": "Bu (⊥ b)", "relative_intensity": 10, "raman_active": false, "kinetic_energy": "O 90%", "motion": "stretches N–O"}, {"frequency_cm-1": 1034, "symmetry": "Au (∥ b)", "relative_intensity": 0, "raman_active": false, "kinetic_energy": "O 92%", "motion": "stretches N–O"}, {"frequency_cm-1": 1036, "symmetry": "Bg", "relative_intensity": null, "raman_active": true, "kinetic_energy": "O 94%", "motion": "stretches N–O"}, {"frequency_cm-1": 1037, "symmetry": "Ag", "relative_intensity": null, "raman_active": true, "kinetic_energy": "O 93%", "motion": "stretches N–O"}, {"frequency_cm-1": 1190, "symmetry": "Bu (⊥ b)", "relative_intensity": 100, "raman_active": false, "kinetic_energy": "N 71%, O 29%", "motion": "stretches N–O antisymmetrically"}, {"frequency_cm-1": 1222, "symmetry": "Au (∥ b)", "relative_intensity": 33, "raman_active": false, "kinetic_energy": "N 72%, O 27%", "motion": "stretches N–O antisymmetrically"}, {"frequency_cm-1": 1225, "symmetry": "Ag", "relative_intensity": null, "raman_active": true, "kinetic_energy": "N 72%, O 28%", "motion": "stretches N–O antisymmetrically"}, {"frequency_cm-1": 1323, "symmetry": "Bg", "relative_intensity": null, "raman_active": true, "kinetic_energy": "N 71%, O 29%", "motion": "stretches N–O antisymmetrically"}, {"frequency_cm-1": 1522, "symmetry": "Bu (⊥ b)", "relative_intensity": 38, "raman_active": false, "kinetic_energy": "N 65%, O 35%", "motion": "stretches N–O antisymmetrically"}, {"frequency_cm-1": 1540, "symmetry": "Bg", "relative_intensity": null, "raman_active": true, "kinetic_energy": "N 65%, O 35%", "motion": "stretches N–O antisymmetrically"}, {"frequency_cm-1": 1544, "symmetry": "Au (∥ b)", "relative_intensity": 13, "raman_active": false, "kinetic_energy": "N 65%, O 35%", "motion": "stretches N–O antisymmetrically"}, {"frequency_cm-1": 1550, "symmetry": "Ag", "relative_intensity": null, "raman_active": true, "kinetic_energy": "N 65%, O 35%", "motion": "stretches N–O antisymmetrically"}]}, "ground_state": {"method": "r²SCAN+rVV10", "program": "dft", "energy_above_hull_meV_per_atom": 0, "magnetic_order": "none"}, "notes_on_the_results": {"notes": ["The Born charges, as means over directions and each element's atoms, are 1.83 for Pd, 2.26 for N and −1.06 for O."]}, "run_times": {"this_property": ["r²SCAN+rVV10 finite-difference Γ-point phonons with their ground state (18 atoms, 72 k-points): 1.8 min on 16 vCPUs (AMD EPYC).", "r²SCAN DFPT permittivity and Born charges with their ground state (18 atoms, 72 k-points, 72-point k-mesh for the density and further k-points of its own for the field's response): 14 s on 16 vCPUs (AMD EPYC).", "Together these used 33 vCPU-minutes."]}}